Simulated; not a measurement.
{"formula": "TlAc2US6", "space_group": "R3", "property": "band gap", "method": {"name": "HSE06, without phonons or spin–orbit coupling", "program": "dft", "known_error": "We have no test on such magnets, and in our tests on four magnetic dioxides of actinides HSE06 missed the measured gap by 0.3 eV on average."}, "notes": ["Whether the gap is direct is judged in the zone of the magnetic cell, which is twice as large as the crystal's primitive cell and folds its bands.", "Spin–orbit coupling, which is left out, splits a partly filled f shell, and may change this gap markedly.", "The remaining notes are on the crystal's structure and ground state.", "A partly filled 5f shell has several states in r²SCAN, and a calculation can end in one that is up to 0.1 eV per atom above the lowest, with another gap and another ranking of the magnetic orders.", "The ground state's moments on uranium are the spins alone, without the orbital moments that spin–orbit coupling brings. The real moments on uranium, and their order, may be quite different, or they may vanish.", "r²SCAN puts the filled 5f levels of uranium too high and the empty ones too low, so the real gap may be much wider than r²SCAN's.", "r²SCAN+rVV10 can choose the wrong magnetic order, or give one to a crystal that really has none."], "structure": {"cell": {"a": 7.436, "c": 18.839}, "sites": [["Tl", "3a", 0, 0, 0], ["Ac", "3a", 0, 0, 0.2124], ["Ac", "3a", 0, 0, 0.7293], ["U", "3a", 0, 0, 0.52], ["S", "9b", 0.0493, 0.3456, 0.1149], ["S", "9b", 0.0673, 0.6774, 0.2754]], "relaxed_in": "r²SCAN+rVV10", "starting_structure": "a calculated one from the Alexandria database"}, "values": {"band_gap_eV": 1.82, "gap_type": "indirect", "least_direct_gap_eV": 1.96, "band_gap_with_spin_orbit_eV": null}, "ground_state": {"method": "r²SCAN+rVV10", "program": "dft", "energy_above_hull_meV_per_atom": 120, "band_gap_eV": 1.17, "band_gap_with_spin_orbit_eV": 1.0, "magnetic_order": "antiferromagnetic"}, "notes_on_the_results": {"notes": ["HSE06 with spin–orbit coupling isn't set up here for magnets. The change that the coupling makes in r²SCAN+rVV10 would leave a gap of 1.66 eV, but what it does to this partly filled shell there needn't hold in HSE06.", "The remaining notes are on the crystal's structure and ground state.", "The spins lie 7.4 Å or more apart and hardly couple, so they would be paramagnetic at all but the lowest temperatures."]}, "run_times": {"this_property": ["HSE06 single point with band energies, 2 runs (20 atoms, 12 k-points, bands at 3 k-points, spin-polarised): 12 to 13 min each on 32 vCPUs (Intel Xeon).", "PBEsol+U single point, 2 runs (20 atoms, 4 k-points, spin-polarised): 58 s to 4.9 min each on 4 vCPUs (Intel Xeon).", "PBEsol+U search for the lowest filling of the orbitals (20 atoms, 4 k-points, spin-polarised, light settings): 1.7 min on 4 vCPUs (Intel Xeon).", "Together these used 14 vCPU-hours."]}}